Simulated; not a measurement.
{"material": "Ta(110) on TiSi(210) (FeB structure)", "family": "metal films on ceramics with which they would react", "design": {"metal": "Ta(110)", "substrate": "TiSi(210)"}, "interface": "Ta(110) on TiSi(210) (FeB structure)", "metal_structure": "bcc", "model": "A clean film on a clean face, at 0 K. It is strained to a common cell with at least six of its atoms to a layer, and never to a smaller one or a multiple of that, even where the two lattices match, so it usually meets the face at many different sites. The work of adhesion is the work to part them, or twice the metal's surface energy if that is less. The contact angle follows from it by the Young–Dupré equation.", "method": "r²SCAN+rVV10 with PAW at 450 eV, in the DFT code. The learned potential PET-MAD searched for the face's reconstruction and the film's placing, and DFT relaxed the lowest that it found, with the ceramic's lower half held and the film's outer layers rigid. There is no dipole correction. Each material's crystal and surface energy, and an insulator's band edges, were calculated once beforehand, and aren't among this design's timed runs.", "check_against_measurements": {"summary": "This method failed its check. On 45 pairs that would react, changes in the work of adhesion were 1.3 J/m² from those of liquid drops, mostly read at second hand, where 0.45 was allowed and predicting none gives 0.94. Under half of the large changes had the right sign. The drops' works were divided by 0.78, for temperature. A real drop lies on the products of its reaction, while this film lies on the unreacted crystal. The angle was not scored, and the height and any barrier are unchecked.", "properties": {}}, "known_limit": "The work to part is the strained film's, while the metal's surface energy is the unstrained one. The contact angle, the cap on the work of adhesion and any interface energy therefore mix the two, and may be biased where the strain changes the film's area by over 5%, as it does in this cell. The size of that bias wasn't calculated.", "work_of_adhesion_J_per_m2": 3.99, "work_to_part_J_per_m2": 3.99, "work_to_part_before_sides_relax_J_per_m2": 4.34, "work_to_part_by_PET_MAD_J_per_m2": 3.72, "given_back_as_sides_relax_J_per_m2": {"film": 0.18, "ceramic": 0.17}, "contact_angle_degrees": 67, "metal_surface_energy_J_per_m2": 2.86, "ceramic_surface_energy_mean_of_both_faces_J_per_m2": 1.82, "first_layer_above_highest_ceramic_atom_angstrom": 1.95, "first_layer_to_nearest_ceramic_atom": {"Ta–Si": {"least_angstrom": 2.55, "mean_angstrom": 2.66, "film_atoms": 12, "film_atoms_near_the_least": 12, "near_means_within_angstrom": 0.35}, "Ta–Ti": {"least_angstrom": 2.74, "mean_angstrom": 2.92, "film_atoms": 12, "film_atoms_near_the_least": 10, "near_means_within_angstrom": 0.35}}, "in_the_top_angstrom_of_a_cell_of_the_bare_face": "4 Si and 4 Ti", "area_angstrom2": 97.0, "film_principal_strains": [0.0444, 0.0078], "angle_as_laid_between_film_shortest_in_plane_bond_and_face_shortest_repeat_degrees": 55.7, "k_mesh": [3, 3, 1], "crystals": ["TiSi is indexed in Pnma, with a = 6.490 Å, b = 3.627 Å, c = 4.982 Å, as DFT relaxed it. It started from the Materials Project's entry mp-7092, which PET-MAD relaxed first."], "structure_relaxed_by_PET_MAD": {"cell_angstrom": [[-9.734, 0.0, 0.0], [0.0, -9.964, 0.0], [0.0, 0.0, 28.166]], "elements": ["Si", "Si", "Si", "Si", "Ti", "Ti", "Ti", "Ti", "Ti", "Ti", "Ti", "Ti", "Si", "Si", "Si", "Si", "Si", "Si", "Si", "Si", "Ti", "Ti", "Ti", "Ti", "Ti", "Ti", "Ti", "Ti", "Si", "Si", "Si", "Si", "Si", "Si", "Si", "Si", "Ti", "Ti", "Ti", "Ti", "Ti", "Ti", "Ti", "Ti", "Si", "Si", "Si", "Si", "Si", "Si", "Si", "Si", "Ti", "Ti", "Ti", "Ti", "Ti", "Ti", "Ti", "Ti", "Si", "Si", "Si", "Si", "Ta", "Ta", "Ta", "Ta", "Ta", "Ta", "Ta", "Ta", "Ta", "Ta", "Ta", "Ta", "Ta", "Ta", "Ta", "Ta", "Ta", "Ta", "Ta", "Ta", "Ta", "Ta", "Ta", "Ta", "Ta", "Ta", "Ta", "Ta", "Ta", "Ta", "Ta", "Ta", "Ta", "Ta", "Ta", "Ta", "Ta", "Ta", "Ta", "Ta", "Ta", "Ta", "Ta", "Ta", "Ta", "Ta", "Ta", "Ta"], "positions_angstrom": [[-8.055, -4.233, 5.5], [-8.055, -9.215, 5.5], [-3.188, -3.242, 5.5], [-3.188, -8.224, 5.5], [-5.55, -4.381, 5.908], [-5.55, -9.362, 5.908], [-0.683, -3.094, 5.908], [-0.683, -8.076, 5.908], [-7.527, -1.845, 6.324], [-7.527, -6.827, 6.324], [-2.659, -0.648, 6.324], [-2.659, -5.629, 6.324], [-0.09, -0.666, 6.177], [-0.09, -5.647, 6.177], [-4.957, -1.827, 6.176], [-4.957, -6.809, 6.176], [-1.02, -4.307, 8.049], [-1.02, -9.289, 8.049], [-5.888, -3.167, 8.049], [-5.888, -8.148, 8.049], [-3.328, -3.128, 8.169], [-3.328, -8.11, 8.169], [-8.194, -4.345, 8.169], [-8.194, -9.326, 8.169], [-0.454, -1.851, 8.676], [-0.454, -6.833, 8.676], [-5.322, -0.64, 8.676], [-5.322, -5.622, 8.676], [-2.758, -0.722, 8.822], [-2.758, -5.704, 8.822], [-7.625, -1.769, 8.822], [-7.625, -6.751, 8.822], [-8.562, -3.235, 10.417], [-8.534, -8.239, 10.482], [-3.667, -4.215, 10.482], [-3.695, -9.218, 10.417], [-5.999, -3.121, 10.632], [-5.999, -8.123, 10.65], [-1.132, -4.332, 10.651], [-1.132, -9.334, 10.633], [-3.078, -1.833, 11.183], [-3.091, -6.81, 11.123], [-7.947, -0.66, 11.182], [-7.959, -5.646, 11.122], [-5.404, -0.66, 11.268], [-5.392, -5.671, 11.196], [-0.537, -1.829, 11.268], [-0.526, -6.781, 11.195], [-1.446, -3.094, 13.432], [-1.47, -8.078, 12.955], [-6.338, -4.374, 12.953], [-6.313, -9.358, 13.435], [-8.6, -3.25, 12.883], [-8.679, -8.192, 13.077], [-3.812, -4.263, 13.079], [-3.733, -9.206, 12.883], [-5.86, -1.967, 13.386], [-5.653, -6.914, 13.323], [-0.994, -0.522, 13.385], [-0.786, -5.54, 13.323], [-3.398, -1.645, 13.765], [-3.137, -6.587, 13.727], [-8.266, -0.845, 13.763], [-8.004, -5.868, 13.726], [-6.845, -4.47, 15.589], [-11.776, -4.602, 15.654], [-9.392, -6.279, 15.825], [-6.909, -7.841, 15.654], [-14.258, -6.165, 15.826], [-11.711, -7.979, 15.592], [-9.321, -9.52, 15.771], [-6.834, -11.182, 15.86], [-14.24, -9.607, 15.55], [-11.703, -11.225, 15.86], [-9.371, -2.834, 15.551], [-14.187, -2.927, 15.776], [-6.901, -2.94, 18.037], [-11.792, -2.941, 18.018], [-9.357, -4.531, 17.994], [-6.912, -6.192, 17.985], [-14.202, -4.565, 18.052], [-11.777, -6.254, 17.986], [-9.334, -7.885, 18.053], [-6.924, -9.507, 18.018], [-14.224, -7.915, 17.995], [-11.77, -9.507, 18.036], [-9.347, -11.225, 18.004], [-14.214, -11.183, 18.005], [-6.918, -4.563, 20.336], [-11.785, -4.563, 20.336], [-9.351, -6.223, 20.336], [-6.918, -7.884, 20.336], [-14.219, -6.223, 20.336], [-11.785, -7.884, 20.336], [-9.351, -9.544, 20.336], [-6.918, -11.205, 20.336], [-14.219, -9.544, 20.336], [-11.785, -11.205, 20.336], [-9.351, -2.902, 20.336], [-14.219, -2.902, 20.336], [-6.918, -2.902, 22.666], [-11.785, -2.902, 22.666], [-9.351, -4.563, 22.666], [-6.918, -6.223, 22.666], [-14.219, -4.563, 22.666], [-11.785, -6.223, 22.666], [-9.351, -7.884, 22.666], [-6.918, -9.544, 22.666], [-14.219, -7.884, 22.666], [-11.785, -9.544, 22.666], [-9.351, -11.205, 22.666], [-14.219, -11.205, 22.666]]}, "structure_relaxed_by_DFT": {"cell_angstrom": [[-9.734, 0.0, 0.0], [0.0, -9.964, 0.0], [0.0, 0.0, 28.166]], "elements": ["Si", "Si", "Si", "Si", "Ti", "Ti", "Ti", "Ti", "Ti", "Ti", "Ti", "Ti", "Si", "Si", "Si", "Si", "Si", "Si", "Si", "Si", "Ti", "Ti", "Ti", "Ti", "Ti", "Ti", "Ti", "Ti", "Si", "Si", "Si", "Si", "Si", "Si", "Si", "Si", "Ti", "Ti", "Ti", "Ti", "Ti", "Ti", "Ti", "Ti", "Si", "Si", "Si", "Si", "Si", "Si", "Si", "Si", "Ti", "Ti", "Ti", "Ti", "Ti", "Ti", "Ti", "Ti", "Si", "Si", "Si", "Si", "Ta", "Ta", "Ta", "Ta", "Ta", "Ta", "Ta", "Ta", "Ta", "Ta", "Ta", "Ta", "Ta", "Ta", "Ta", "Ta", "Ta", "Ta", "Ta", "Ta", "Ta", "Ta", "Ta", "Ta", "Ta", "Ta", "Ta", "Ta", "Ta", "Ta", "Ta", "Ta", "Ta", "Ta", "Ta", "Ta", "Ta", "Ta", "Ta", "Ta", "Ta", "Ta", "Ta", "Ta", "Ta", "Ta", "Ta", "Ta"], "positions_angstrom": [[-8.055, -4.233, 5.5], [-8.055, -9.215, 5.5], [-3.188, -3.242, 5.5], [-3.188, -8.224, 5.5], [-5.55, -4.381, 5.908], [-5.55, -9.362, 5.908], [-0.683, -3.094, 5.908], [-0.683, -8.076, 5.908], [-7.527, -1.845, 6.324], [-7.527, -6.827, 6.324], [-2.659, -0.648, 6.324], [-2.659, -5.629, 6.324], [-0.09, -0.666, 6.177], [-0.09, -5.647, 6.177], [-4.957, -1.827, 6.176], [-4.957, -6.809, 6.176], [-1.02, -4.307, 8.049], [-1.02, -9.289, 8.049], [-5.888, -3.167, 8.049], [-5.888, -8.148, 8.049], [-3.328, -3.128, 8.169], [-3.328, -8.11, 8.169], [-8.194, -4.345, 8.169], [-8.194, -9.326, 8.169], [-0.454, -1.851, 8.676], [-0.454, -6.833, 8.676], [-5.322, -0.64, 8.676], [-5.322, -5.622, 8.676], [-2.758, -0.722, 8.822], [-2.758, -5.704, 8.822], [-7.625, -1.769, 8.822], [-7.625, -6.751, 8.822], [-8.572, -3.233, 10.418], [-8.542, -8.235, 10.47], [-3.674, -4.22, 10.47], [-3.705, -9.222, 10.418], [-6.011, -3.122, 10.638], [-6.01, -8.122, 10.662], [-1.142, -4.334, 10.662], [-1.144, -9.333, 10.638], [-3.118, -1.828, 11.147], [-3.095, -6.812, 11.094], [-7.985, -0.664, 11.147], [-7.962, -5.644, 11.094], [-5.433, -0.652, 11.262], [-5.394, -5.673, 11.185], [-0.566, -1.84, 11.261], [-0.526, -6.782, 11.185], [-1.466, -3.093, 13.347], [-1.488, -8.077, 12.934], [-6.355, -4.379, 12.934], [-6.333, -9.362, 13.351], [-8.625, -3.262, 12.897], [-8.698, -8.195, 13.054], [-3.832, -4.26, 13.054], [-3.757, -9.194, 12.896], [-5.904, -1.965, 13.36], [-5.661, -6.927, 13.296], [-1.037, -0.527, 13.359], [-0.794, -5.529, 13.296], [-3.436, -1.659, 13.72], [-3.144, -6.573, 13.695], [-8.304, -0.833, 13.719], [-8.011, -5.883, 13.696], [-6.884, -4.479, 15.586], [-11.822, -4.61, 15.612], [-9.434, -6.272, 15.781], [-6.955, -7.839, 15.613], [-14.3, -6.177, 15.781], [-11.752, -7.972, 15.587], [-9.367, -9.511, 15.723], [-6.897, -11.198, 15.809], [-14.297, -9.652, 15.533], [-11.765, -11.214, 15.809], [-9.429, -2.797, 15.534], [-14.235, -2.938, 15.725], [-6.921, -2.938, 17.98], [-11.808, -2.939, 17.96], [-9.381, -4.539, 17.938], [-6.94, -6.186, 17.932], [-14.232, -4.575, 17.983], [-11.807, -6.263, 17.932], [-9.366, -7.875, 17.982], [-6.942, -9.51, 17.961], [-14.248, -7.911, 17.937], [-11.788, -9.512, 17.981], [-9.362, -11.235, 17.935], [-14.23, -11.178, 17.935], [-6.923, -4.564, 20.192], [-11.79, -4.564, 20.192], [-9.357, -6.225, 20.192], [-6.923, -7.885, 20.192], [-14.224, -6.225, 20.192], [-11.79, -7.885, 20.192], [-9.357, -9.546, 20.192], [-6.923, -11.206, 20.192], [-14.224, -9.546, 20.192], [-11.79, -11.206, 20.192], [-9.357, -2.904, 20.192], [-14.224, -2.904, 20.192], [-6.923, -2.904, 22.522], [-11.79, -2.904, 22.522], [-9.357, -4.564, 22.522], [-6.923, -6.225, 22.522], [-14.224, -4.564, 22.522], [-11.79, -6.225, 22.522], [-9.357, -7.885, 22.522], [-6.923, -9.546, 22.522], [-14.224, -7.885, 22.522], [-11.79, -9.546, 22.522], [-9.357, -11.206, 22.522], [-14.224, -11.206, 22.522]]}, "notes_on_the_results": {"warnings": ["The ceramic itself would cleave for less than the work of adhesion, at 3.64 J/m².", "By PET-MAD's energies of known phases, these two would react, by 0.16 eV an atom. This is their contact before any new phase has grown."]}, "run_times": ["search of a film's placings with PET-MAD (112 atoms): 84 s on 16 vCPUs (AMD EPYC).", "r²SCAN+rVV10 relaxation of a slab, 5 runs (48 to 112 atoms): 56 to 365 s each on 16 vCPUs (Intel Xeon)."]}